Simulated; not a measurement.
{"material": "amorphous SiO₂/largely crystalline HfO₂ with an oxide layer of 50% Be and 50% Ge", "family": "dipole layers between amorphous silica and largely crystalline hafnia", "design": {"dopant": "Be", "codopant": "Ge", "share": 50}, "added_cations_1e14_per_cm2": {"Be": 3.63, "Ge": 3.63}, "method": "Learned potentials made this structure. NEP89 quenched the two films, and PET-MAD relaxed them, and then, with every mass set to 25 u, melted the middle of the stack at 5000 K, held it at 3200 K for 4.5 ps, cooled it to 1400 K in 9 ps and then to 100 K, and relaxed it. r²SCAN at 500 eV (PAW, Γ point, dipole correction) then relaxed it for up to 12 steps, towards 0.12 eV/Å. Atoms tagged 0 stayed where the potentials put them, and those tagged 2 moved as one body. The undoped stacks' and crystalline oxides' values were calculated beforehand in the DFT code, with the same PAW files. A threshold shift is the vacuum step of a blank, which is the same stack with a layer of HfO₂, less this stack's.", "check_against_measurements": "This method missed its check: for six elements, differences between mean shifts were 0.32 V off, where 0.25 was allowed and predicting no change gives 0.44. That supports a large change's direction, and not its size. The other quantities are unchecked. No measured shift was compared for Be. No measured shift was compared for Ge.", "limits": "There is no silicon channel, gate metal or fixed charge, and the layer was put at the interface by hand. The potentials have no explicit long-range electrostatics. PET-MAD's energies favour large dipoles more than r²SCAN's do, so it probably exaggerates differences between layers. The slab's free faces can set its gap. The melt's height is fixed by an assumed volume for each oxide, which the added thickness mostly repeats.", "note": "This is one small glass. Its step scatters from glass to glass by 0.6 to 1.2 V, depending on the layer, so only the mean of many is a prediction. A state's shares are as the DFT code divides it among the atoms, and another division would give other shares.", "zero_of_the_shifts": "The blank only adds HfO₂ to HfO₂, which should shift nothing, yet its vacuum step lies 0.26 ± 0.05 V from that of the stack with no layer, for an unknown cause. So the zero of these shifts is unsure by about that much, and those from the blank were mostly more negative than the measured ones.", "threshold_shift_of_all_cells_V": {"mean": 0.158, "standard_error": 0.072, "cells": 126, "mean_from_the_stack_with_no_layer": 0.423}, "r2SCAN": {"vacuum_step_hafnia_less_silica_eV": -2.78, "slab_gap_eV": 2.99, "highest_filled_state_shares": {"Si": 0.02, "O": 0.94, "Hf": 0.0, "Ge": 0.0, "Be": 0.03}, "lowest_empty_state_shares": {"Si": 0.0, "O": 0.4, "Hf": 0.6, "Ge": 0.0, "Be": 0.0}, "threshold_shift_V": 0.947, "largest_force_left_eV_per_angstrom": 0.068, "dopants": {"Be": {"effective_coordination_number": 2.72, "oxygen_bond_angstrom": 1.55, "share_of_its_oxygens_on_Si": 0.64, "share_of_its_oxygens_on_Hf": 0.45}, "Ge": {"effective_coordination_number": 3.83, "oxygen_bond_angstrom": 1.739, "share_of_its_oxygens_on_Si": 0.54, "share_of_its_oxygens_on_Hf": 0.23}}, "Si_O_Si_bridges": 35, "oxygens_on_one_Si": 26, "O_O_bonds": 0}, "structure_from_the_learned_potentials": {"cell_angstrom": [10.5, 10.5, 29.0], "elements": "Si O O O O Si O Si O O O O O O O O Si O O O O Si Si O Si Si Si Si O O O O O O O O O Si O O O Si Si O O O Si O Si Si Si Si O O Si O O O O O O O Si Si O O Si Si O Si O O Hf O O O Hf O O Hf O Hf Hf Hf O O O Hf Hf Hf O O O O O O O O O O O Hf O Hf Hf O O O Hf Hf O Hf O Hf O O O O O Hf Hf O O O O O Hf O O O O Hf Hf O Hf O O O O O O O Hf Hf O Ge O Ge O Be O O Be O Ge O O O Be O O O Ge Be", "tags": "11111001100110100000000001110111011111111100100110011011011010110000000121211111112121121212121212212222112111111121222221222111221221112222122211111111111111111111", "positions_angstrom": [[9.172, 9.326, 12.068], [5.594, 6.988, 11.512], [0.95, 7.181, 17.114], [2.904, 7.808, 11.538], [4.002, 0.192, 10.524], [8.188, 0.898, 7.075], [1.486, 5.811, 5.426], [4.483, 0.56, 12.027], [9.628, 7.247, 15.261], [5.612, 6.841, 7.422], [10.018, 4.666, 8.685], [7.982, 3.696, 11.513], [7.302, 3.045, 16.194], [2.063, 1.444, 8.046], [8.875, 8.953, 10.507], [3.98, 1.221, 6.097], [5.26, 0.381, 6.668], [0.76, 6.857, 7.741], [5.217, 0.581, 8.269], [10.128, 4.132, 6.179], [8.543, 2.496, 7.402], [6.962, 6.324, 8.221], [1.515, 7.2, 6.335], [6.756, 0.891, 6.263], [4.861, 9.972, 9.377], [2.485, 6.251, 11.097], [0.196, 1.079, 11.175], [9.928, 0.425, 16.33], [9.312, 0.175, 6.101], [3.48, 1.517, 12.837], [9.565, 4.1, 13.903], [4.728, 9.559, 15.997], [3.102, 7.544, 6.549], [0.983, 2.019, 12.216], [7.91, 8.897, 12.958], [2.252, 5.542, 12.514], [6.268, 9.436, 9.996], [4.613, 5.0, 16.478], [1.274, 0.005, 10.445], [10.383, 1.713, 9.662], [6.4, 5.516, 9.508], [8.576, 8.222, 16.004], [1.259, 4.335, 6.139], [4.125, 8.691, 8.684], [1.281, 5.933, 10.073], [7.865, 5.227, 7.356], [2.407, 1.551, 6.416], [0.743, 9.42, 19.253], [0.698, 6.959, 15.553], [0.943, 5.465, 8.562], [9.067, 4.085, 7.434], [7.759, 9.152, 9.392], [8.932, 9.762, 15.823], [0.387, 9.993, 7.965], [1.933, 1.467, 13.447], [1.736, 2.579, 14.636], [1.448, 0.438, 5.72], [9.415, 0.466, 11.948], [7.167, 7.89, 15.255], [7.754, 7.709, 8.654], [6.312, 0.875, 17.573], [8.077, 10.421, 8.42], [5.271, 5.65, 10.647], [5.101, 0.51, 16.525], [0.643, 8.482, 5.782], [5.111, 9.277, 6.344], [0.287, 9.986, 6.342], [4.492, 8.036, 7.227], [2.027, 2.975, 5.682], [0.948, 0.635, 8.966], [1.867, 4.512, 7.642], [4.554, 3.89, 15.331], [8.496, 9.699, 22.036], [7.662, 6.155, 13.19], [4.615, 9.692, 23.522], [4.788, 9.642, 12.749], [2.276, 9.976, 18.062], [5.864, 7.831, 17.784], [0.882, 10.318, 16.669], [0.147, 3.508, 15.378], [6.073, 5.718, 16.422], [4.734, 8.048, 19.465], [0.661, 0.938, 23.132], [5.151, 7.676, 15.807], [7.381, 0.95, 21.752], [8.694, 6.165, 19.716], [0.683, 6.344, 19.458], [5.912, 0.945, 23.146], [9.878, 7.935, 19.368], [3.253, 6.184, 22.041], [5.958, 9.619, 19.753], [1.806, 9.686, 23.56], [1.131, 5.425, 15.116], [4.615, 6.187, 23.523], [3.418, 6.267, 19.921], [1.807, 6.183, 23.56], [3.615, 2.711, 19.89], [7.06, 6.199, 23.574], [1.81, 2.684, 23.559], [3.161, 8.14, 18.094], [4.665, 4.443, 21.558], [0.663, 7.936, 23.137], [4.661, 0.94, 21.56], [0.662, 4.436, 23.136], [5.265, 4.204, 19.619], [6.736, 3.423, 13.603], [4.618, 2.695, 23.515], [9.835, 1.704, 15.414], [7.685, 2.449, 18.037], [2.36, 6.107, 18.256], [1.464, 1.414, 18.915], [5.022, 0.764, 19.487], [5.296, 1.341, 15.152], [10.148, 4.515, 19.238], [9.908, 0.95, 21.549], [6.259, 2.398, 19.629], [9.912, 7.944, 21.553], [4.665, 7.935, 21.564], [9.865, 9.699, 23.507], [5.912, 4.446, 23.148], [8.498, 6.199, 22.041], [8.626, 7.773, 17.606], [7.383, 7.947, 21.756], [7.061, 2.697, 23.568], [7.058, 9.697, 23.565], [8.853, 9.655, 19.948], [7.157, 6.323, 18.192], [5.911, 6.223, 19.726], [2.134, 0.936, 21.744], [9.866, 6.194, 23.514], [9.118, 2.669, 19.744], [8.496, 2.7, 22.037], [3.251, 9.686, 22.043], [3.874, 0.799, 17.627], [10.171, 0.722, 19.529], [4.556, 7.267, 13.987], [9.91, 4.447, 21.552], [2.139, 7.934, 21.751], [7.383, 4.452, 21.757], [2.135, 4.435, 21.746], [4.176, 4.453, 17.941], [9.869, 2.695, 23.509], [5.914, 7.943, 23.15], [3.251, 2.687, 22.038], [0.006, 8.651, 12.609], [5.993, 2.92, 15.113], [1.61, 7.661, 14.386], [4.432, 7.969, 12.406], [9.724, 4.04, 17.351], [7.596, 7.612, 13.624], [5.214, 4.199, 11.419], [5.916, 1.388, 11.847], [1.881, 6.118, 13.818], [1.628, 10.439, 13.818], [6.383, 3.024, 11.842], [3.585, 6.247, 16.357], [9.208, 0.966, 17.758], [7.044, 4.341, 18.489], [2.273, 2.745, 19.07], [3.423, 9.867, 19.902], [1.585, 4.114, 18.706], [3.743, 5.753, 10.165], [8.194, 4.583, 13.05], [1.135, 9.023, 13.514]]}, "structure_after_r2SCAN": {"cell_angstrom": [10.5, 10.5, 29.0], "elements": "Si O O O O Si O Si O O O O O O O O Si O O O O Si Si O Si Si Si Si O O O O O O O O O Si O O O Si Si O O O Si O Si Si Si Si O O Si O O O O O O O Si Si O O Si Si O Si O O Hf O O O Hf O O Hf O Hf Hf Hf O O O Hf Hf Hf O O O O O O O O O O O Hf O Hf Hf O O O Hf Hf O Hf O Hf O O O O O Hf Hf O O O O O Hf O O O O Hf Hf O Hf O O O O O O O Hf Hf O Ge O Ge O Be O O Be O Ge O O O Be O O O Ge Be", "tags": "11111001100110100000000001110111011111111100100110011011011010110000000121211111112121121212121212212222112111111121222221222111221221112222122211111111111111111111", "positions_angstrom": [[9.383, 9.133, 12.072], [5.789, 6.796, 11.594], [1.401, 6.918, 17.163], [3.089, 7.609, 11.673], [4.075, 0.163, 10.593], [8.188, 0.898, 7.075], [1.486, 5.811, 5.426], [4.691, 0.403, 12.068], [9.975, 6.964, 15.401], [5.612, 6.841, 7.422], [10.018, 4.666, 8.685], [8.225, 3.473, 11.598], [7.621, 2.764, 16.332], [2.063, 1.444, 8.046], [8.884, 8.952, 10.526], [3.98, 1.221, 6.097], [5.26, 0.381, 6.668], [0.76, 6.857, 7.741], [5.217, 0.581, 8.269], [10.128, 4.132, 6.179], [8.543, 2.496, 7.402], [6.962, 6.324, 8.221], [1.515, 7.2, 6.335], [6.756, 0.891, 6.263], [4.861, 9.972, 9.377], [2.619, 6.091, 11.114], [0.384, 0.933, 11.246], [10.262, 0.157, 16.513], [9.312, 0.175, 6.101], [3.742, 1.308, 12.995], [9.811, 3.785, 14.029], [5.09, 9.265, 16.221], [3.102, 7.544, 6.549], [1.255, 1.802, 12.288], [8.221, 8.65, 13.069], [2.339, 5.29, 12.475], [6.272, 9.415, 9.987], [4.985, 4.726, 16.613], [1.378, -0.092, 10.378], [10.444, 1.666, 9.802], [6.483, 5.445, 9.492], [8.939, 7.932, 16.156], [1.259, 4.335, 6.139], [4.125, 8.691, 8.684], [1.42, 5.899, 10.049], [7.865, 5.227, 7.356], [2.407, 1.551, 6.416], [1.093, 9.127, 19.404], [1.059, 6.688, 15.622], [0.943, 5.465, 8.562], [9.067, 4.085, 7.434], [7.773, 9.148, 9.398], [9.295, 9.473, 16.004], [0.387, 9.993, 7.965], [2.174, 1.193, 13.511], [1.972, 2.26, 14.748], [1.448, 0.438, 5.72], [9.671, 0.272, 12.084], [7.536, 7.613, 15.397], [7.754, 7.709, 8.654], [6.651, 0.628, 17.741], [8.077, 10.421, 8.42], [5.432, 5.489, 10.697], [5.443, 0.238, 16.696], [0.643, 8.482, 5.782], [5.111, 9.277, 6.344], [0.287, 9.986, 6.342], [4.492, 8.036, 7.227], [2.027, 2.975, 5.682], [0.948, 0.635, 8.966], [1.867, 4.512, 7.642], [4.892, 3.603, 15.484], [8.895, 9.409, 22.213], [7.977, 5.9, 13.316], [5.014, 9.402, 23.7], [5.029, 9.466, 12.723], [2.636, 9.684, 18.239], [6.217, 7.522, 17.934], [1.23, 10.084, 16.86], [0.43, 3.235, 15.487], [6.449, 5.434, 16.553], [5.129, 7.767, 19.63], [1.06, 0.648, 23.31], [5.525, 7.399, 15.907], [7.78, 0.66, 21.93], [9.073, 5.88, 19.892], [1.054, 6.09, 19.54], [6.311, 0.655, 23.324], [10.224, 7.658, 19.546], [3.652, 5.893, 22.219], [6.318, 9.357, 19.902], [2.205, 9.395, 23.738], [1.434, 5.142, 15.167], [5.014, 5.897, 23.701], [3.814, 5.935, 20.083], [2.206, 5.892, 23.738], [3.982, 2.432, 20.06], [7.459, 5.909, 23.752], [2.209, 2.394, 23.737], [3.523, 7.84, 18.312], [5.064, 4.152, 21.736], [1.062, 7.646, 23.315], [5.06, 0.65, 21.738], [1.061, 4.145, 23.314], [5.619, 3.959, 19.777], [6.978, 3.188, 13.698], [5.017, 2.404, 23.693], [10.108, 1.446, 15.621], [8.03, 2.19, 18.179], [2.748, 5.839, 18.392], [1.834, 1.126, 19.124], [5.384, 0.512, 19.652], [5.626, 1.047, 15.31], [10.522, 4.236, 19.393], [10.307, 0.66, 21.726], [6.622, 2.14, 19.81], [10.311, 7.654, 21.731], [5.064, 7.645, 21.741], [10.264, 9.409, 23.684], [6.311, 4.155, 23.326], [8.897, 5.908, 22.219], [9.002, 7.473, 17.759], [7.782, 7.657, 21.934], [7.46, 2.406, 23.746], [7.457, 9.406, 23.743], [9.222, 9.371, 20.135], [7.522, 6.038, 18.333], [6.316, 5.958, 19.904], [2.533, 0.645, 21.922], [10.266, 5.903, 23.692], [9.494, 2.391, 19.924], [8.895, 2.409, 22.215], [3.65, 9.396, 22.221], [4.217, 0.533, 17.796], [10.534, 0.446, 19.7], [4.86, 7.165, 14.095], [10.309, 4.157, 21.73], [2.538, 7.644, 21.929], [7.782, 4.162, 21.935], [2.534, 4.145, 21.924], [4.542, 4.194, 18.083], [10.268, 2.405, 23.686], [6.313, 7.652, 23.328], [3.65, 2.397, 22.216], [0.251, 8.398, 12.465], [6.322, 2.628, 15.23], [1.834, 7.376, 14.352], [4.65, 7.791, 12.48], [10.057, 3.763, 17.523], [7.944, 7.362, 13.73], [5.471, 4.05, 11.481], [6.124, 1.222, 11.871], [2.039, 5.842, 13.794], [1.856, 10.146, 13.803], [6.606, 2.851, 11.913], [3.966, 5.98, 16.478], [9.544, 0.677, 17.949], [7.388, 4.068, 18.637], [2.645, 2.458, 19.232], [3.789, 9.593, 20.079], [1.953, 3.826, 18.886], [3.897, 5.574, 10.239], [8.475, 4.32, 13.142], [1.371, 8.735, 13.414]]}, "run_times": ["melt and quench of 2 cells with the learned potential PET-MAD, 64 runs (164 atoms): 3,076 to 6,267 s each on 4 vCPUs (AMD EPYC).", "r²SCAN relaxation, 128 runs (164 atoms): 103 to 547 s each on 16 vCPUs (AMD EPYC, Intel Xeon).", "HSE06 single point, 4 runs (164 atoms): 415 to 1,285 s each on 16 vCPUs (AMD EPYC, Intel Xeon)."]}